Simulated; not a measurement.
{"formula": "Ag2PdIrF8", "space_group": "P-1", "property": "lattice thermal conductivity", "of": {"temperature_K": 300}, "method": {"name": "the phonons' Boltzmann equation with three-phonon, four-phonon and isotope scattering but none by spins, and wave-like tunnelling between branches, on forces from r²SCAN", "program": "The DFT code, phono3py 4.13 and FourPhonon 1.3, with our own scripts for the force constants", "known_error": "In our tests near 300 K, some in PBEsol, crystals that were too anharmonic for this method or had imaginary modes came out at 0.3 to 4 times the measured value."}, "notes": ["The crystal is taken as perfectly ordered, and any mixing of its elements on one kind of site, as in a solid solution, would usually lower the conductivity, and greatly if their masses differ widely.", "The forces are those of the antiferromagnetic state that was calculated, at 0 K. Heat that the spins carry is left out, and so is their scattering of phonons. That scattering would lower the lattice's part, above all where the spins are disordered. In our test at 300 K, MnF₂, MnO and MnTe, and NiO and Fe₂O₃ with a U, came out at 0.7 to 1.4 times their measured conductivities, but Cr₂O₃ at 3.4 times.", "An element's sites are numbered in the order in which the structure lists them.", "Wavevectors q are in the reciprocal axes of the conventional cell.", "The values leave out spin–orbit coupling.", "The remaining notes are on the crystal's structure and ground state.", "The magnetic orders were compared without spin–orbit coupling, which is strong on Ir, and can change which is lowest.", "r²SCAN can choose the wrong magnetic order, or give one to a crystal that really has none."], "caution": "Some of these results are doubtful; see the notes after them.", "structure": {"cell": {"a": 4.808, "b": 5.207, "c": 7.083, "alpha": 86.31, "beta": 89.76, "gamma": 86.41}, "sites": [["Ag", "2i", 0.4461, 0.5127, 0.7468], ["Pd", "1a", 0, 0, 0], ["Ir", "1b", 0, 0, 0.5], ["F", "2i", 0.1346, 0.1339, 0.7393], ["F", "2i", 0.1124, 0.291, 0.3424], ["F", "2i", 0.3071, 0.7342, 1.0094], ["F", "2i", 0.3451, 0.7976, 0.4657]], "relaxed_in": "r²SCAN", "starting_structure": "a calculated one from the Alexandria database"}, "values": {"conductivity_W_per_m_K": null}, "ground_state": {"method": "r²SCAN", "program": "dft", "energy_above_hull_meV_per_atom": 25, "magnetic_order": "antiferromagnetic", "kind_of_order_is_decided_in_this_method": false}, "notes_on_the_results": {"notes": ["Those differ slightly, which adds to the error of any difference between the runs, and can by itself fail a check.", "The conductivity isn't settled, since at 300 K the calculated widths of its phonons are on average 22.3% of their frequencies, counting none as over 100%, and we trust this perturbation theory only up to 8%. Without four-phonon scattering, whose calculated rates are unsure once they are so high, the mean width would be 8.9%. The fitted force constants give no imaginary phonon.", "The solution itself came to 0.70 W/(m K), as a mean over directions. That and the figures below may be far off, and count as no values. In our tests, crystals that were too anharmonic mostly came out at 0.4 to 0.9 times their measured conductivities, but CuI at 4 times. The force constants were fitted to the forces in 70 randomly displaced supercells, with Born charges found by perturbation theory with PBEsol+U, on the crystal as relaxed in that, with a U of 2.5 eV on Ir.", "By direction, the solution came to 0.55 W/(m K) along a, 0.56 along b and 0.97 along c, and its principal values are 0.38, 0.74 and 0.99. The lowest lies 43° from a.", "The heat capacity is 2.43 MJ/(m³ K). In displacements as large as classical thermal motion's, the cubic forces are 20% of the harmonic ones. The strongest bonds set that figure, which says little of a loosely held atom. Over all the modes, most of which carry little heat, the phonons' widths are on average 22.3% of their frequencies, and would be 8.9% without four-phonon scattering. Four-phonon collisions make 40% of the scattering of those that carry the heat.", "Half of the heat is carried by phonons below 82 cm⁻¹, and nine tenths below 387, in a spectrum that reaches 590 and whose widest gap runs from 426 to 465. Half is carried by free paths of over 0.75 nm, in modes that hold 4.5% of the heat capacity. Half is carried by phonons that are faster than 1.7 km/s, and half by those that live longer than 0.37 ps. These medians follow whichever modes still carry the heat, so more scattering can raise them. Those figures are of the mean over directions. In the worst one, half of the heat is carried by modes that hold 0.33% of the heat capacity, and the carriers' velocities have a median component that way of 1.3 km/s, and their lifetimes a median of 1.5 ps. In the best, those are 3.4%, 1.7 km/s and 0.33 ps.", "By frequency, in steps of 50 cm⁻¹ from zero, the shares of the heat are 42, 12, 5, 8, 5, 2, 8, 9, 4 and 1%, with 5% above 500. By branch, counted from the lowest at each wavevector, the first 6 carry 16, 17, 9, 1, 2 and 1%, and the other 30 together 54%.", "These are the 8 modes with the largest shares of the heat on this mesh of 693 wavevectors, each with its number of equivalent wavevectors, its frequency, speed and lifetime, and their joint share: branch 1 at q = (0, 0, 1/7), ×2, 4 cm⁻¹, 1.7 km/s, 19 ps, 2.1%; branch 2 at q = (1/11, 1/9, 0), ×2, 8 cm⁻¹, 2.2 km/s, 11 ps, 2.0%; branch 1 at q = (0, 1/9, 1/7), ×2, 9 cm⁻¹, 2.3 km/s, 6.5 ps, 1.4%; branch 2 at q = (0, 1/9, 0), ×2, 12 cm⁻¹, 2.3 km/s, 5.6 ps, 1.3%; branch 3 at q = (0, 0, 1/7), ×2, 25 cm⁻¹, 3.6 km/s, 2.4 ps, 1.2%; branch 2 at q = (1/11, 0, 0), ×2, 13 cm⁻¹, 2.2 km/s, 5.4 ps, 1.0%; branch 1 at q = (0, 1/9, 0), ×2, 8 cm⁻¹, 1.7 km/s, 7.2 ps, 0.9%; branch 3 at q = (1/11, 0, 0), ×2, 15 cm⁻¹, 3.0 km/s, 2.2 ps, 0.8%. The modes nearest Γ also stand for the longer waves that the mesh misses, so their shares, and those of the lowest frequencies, depend on the mesh. The four-phonon rates are sampled at random, so the lifetime and share of a mode that is scattered mostly that way can be far off.", "It would be 56% higher without four-phonon scattering, the same with one isotope of each element, and 2% lower by relaxation times, which treat every collision as resisting the flow. Tunnelling between modes gives 56% of it, or 0.39 W/(m K), which is left out of the shares of the heat above. Our own correction for the longest sound waves, which phono3py's mesh samples poorly, gives 3% of the conductivity. In grains of 100 nm, whose walls scatter every phonon, it is 0.69 W/(m K), or 99% as much. That includes 0.40 W/(m K) of tunnelling, which was calculated again with the walls' scattering added to the modes' widths. Of the heat in those grains, tunnelling aside, half is carried below 88 cm⁻¹ and nine tenths below 387, and the lowest three branches carry 40%. With tunnelling, the conductivity within such a grain is 0.54 W/(m K) along a, 0.55 along b and 0.96 along c. Tunnelling isn't calculated again for the mean values without four-phonon scattering and with one isotope of each element, but is held at 0.39 W/(m K).", "By the fitted force constants, the lowest optical mode at Γ is 42 cm⁻¹, with 54% of its kinetic energy on F (27% on F3 and 16% on F1) and 46% on Ag; and the lowest mode of the waves that double the cell, at q = (1/2, 1/2, 0), is 23 cm⁻¹, moving the atoms mostly along c, with 41% of its kinetic energy on Ag, 24% on Ir, 20% on F and 16% on Pd. Under 40 cm⁻¹ the fit can be off by tens of cm⁻¹, and can hide a weak instability. A mode can be low because its atoms are heavy, so these shares needn't show which atom is held most loosely.", "At 300 K its phonons are strongly damped. Heat then also shifts their frequencies, which is left out, and can change the value by a third or more.", "In its harmonic spectrum, by frozen waves, a mode at Γ or on the zone's boundary is too soft, beside the calculation's noise, to be sure of its frequency or that it's real.", "The remaining notes are on the crystal's structure and ground state.", "The magnetic order is undecided, since the lowest states are too close to rank with confidence.", "The gap depends on the order: in r²SCAN and on the same k-points, another state, with a net moment of 1.0 μB per formula unit, has a gap that is 0.13 eV narrower.", "Without a U, the gap in r²SCAN of a compound with moments on an open d shell can be several times too narrow."]}, "run_times": {"this_property": ["Drawing of randomly displaced supercells: 3 s on 4 vCPUs (AMD EPYC).", "r²SCAN single point, 74 runs (spin-polarised): from 79 s (72 atoms, 18 k-points) to 24 min (120 atoms, 40 k-points) on 16 vCPUs, summing to 8.1 h.", "PBEsol+U single point, 6 runs (24 atoms, spin-polarised): from 14 s (36 k-points) to 2.0 min (144 k-points) on 16 vCPUs (Intel Xeon), summing to 4.4 min.", "PBEsol+U single point, 4 runs (24 atoms, 18 k-points, spin-polarised, light settings): 24 to 31 s each on 4 vCPUs (Intel Xeon), summing to 1.9 min.", "PBEsol+U search for the lowest filling of the orbitals, 2 runs (24 atoms, spin-polarised, light settings): 37 s (12 k-points) and 2.1 min (8 k-points) on 4 vCPUs (Intel Xeon).", "PBEsol+U single point (24 atoms, 36 k-points, spin-polarised): 19 s on 16 vCPUs (Intel Xeon).", "PBEsol+U single point (24 atoms, 18 k-points, spin-polarised, light settings): 63 s on 4 vCPUs (Intel Xeon).", "PBEsol+U relaxation, 2 runs (24 atoms, spin-polarised): 63 s (75 k-points, 2 steps) and 2.8 min (64 k-points, 25 steps) on 16 vCPUs (Intel Xeon).", "PBEsol+U single point with band energies, 2 runs (24 atoms, 120 k-points, spin-polarised): 37 s (bands at 61 k-points) and 71 s (bands at 203 k-points) on 16 vCPUs.", "PBEsol+U DFPT permittivity and Born charges with their ground state (24 atoms, 120 k-points, further k-points of its own for the field's response, spin-polarised): 15 min on 16 vCPUs (Intel Xeon).", "phono3py and FourPhonon, phonon Boltzmann transport with three-phonon scattering and randomly sampled four-phonon processes, after a fit of force constants to given forces (12 atoms, 693 three-phonon q-points): 9.8 min on 16 vCPUs (AMD EPYC).", "Together these used 140 vCPU-hours."]}}